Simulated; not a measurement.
{"formula": "Ca3MnAl3Si2", "space_group": "P-62m", "property": "magnetocrystalline anisotropy and orbital moments", "method": {"name": "r²SCAN with spin–orbit coupling, in the projected form, by second variation, summed by tetrahedra", "program": "dft", "known_error": "On 20 ferromagnetic metals in our tests, given their measured structures and orders, it had the measured easy direction for 16 and the anisotropy constant within a factor of two for 10, but another order can reverse its sign. r²SCAN has no unique form for spins that can tilt. On 60 random magnets with small cells, in the DFT code but with smearing, older PAW data and coarser k-meshes, the spin–orbit part in its multicollinear form, which we trust less, differed from the projected form's by a median of 21%, and had the other sign for 6. In the projected form, second variation came within 10% of self-consistent runs for 56 of the 58 of those that had both."}, "notes": ["The anisotropy is for 0 K, and includes the dipolar energy. We haven't tested the orbital moments against measurements.", "The remaining notes are on the crystal's structure and ground state.", "r²SCAN can give a metal moments that are too large, or that the real one lacks, and can choose the wrong order."], "values": {"anisotropy_constant_MJ_per_m3": -0.082, "anisotropy_energy_meV_per_magnetic_atom": -0.094, "easy_plane_at_right_angles_to": "c", "direction_is_clear_of_the_k_point_error": true, "field_that_turns_it_out_of_the_plane_T": 0.89, "spin_magnetisation_T": 0.23, "orbital_moments_μB": {"spins along c": {"Mn": 0.014}, "spins along a": {"Mn": 0.019}}}, "structure": {"cell": {"a": 6.946, "c": 4.415}, "sites": [["Ca", "3f", 0.4276, 0, 0], ["Mn", "1a", 0, 0, 0], ["Al", "3g", 0.7575, 0, 0.5], ["Si", "2d", "1/3", "2/3", 0.5]], "relaxed_in": "r²SCAN", "starting_structure": "a calculated one from the Alexandria database"}, "ground_state": {"method": "r²SCAN", "program": "dft", "energy_above_hull_meV_per_atom": 66, "magnetic_order": "ferromagnetic"}, "notes_on_the_results": {"notes": ["Spin–orbit coupling is added to the collinear state by second variation. In r²SCAN the spin moments within atomic spheres are Mn 3.79, Al −0.07 μB.", "The spins lie in the plane at right angles to c. Along c they cost 0.094 meV per magnetic atom more, so K = −0.082 MJ/m³, to within about 0.004 from the k-points and how they are summed.", "In meV per magnetic atom, the energy along a less that along c is made of −0.110 from spin–orbit coupling in second variation with smearing, +0.005 from removing the smearing and +0.011 from the dipolar fields between the atoms (without a sample's shape). Half the change in each element's spin–orbit energy is Ca +0.002, Mn −0.128, Al +0.008, Si +0.009. That splits what two elements cause together equally between them, and would add up to the first part if second order were exact.", "Orbital moments are means over a site's atoms, projected on orthogonalised (Löwdin) atomic orbitals, in second variation, and positive where parallel to the atom's spin.", "As a magnet it has no easy axis, and so no magnetic hardness.", "The dipolar part is summed over the spin density of the run without spin–orbit coupling. It leaves out each atom's field on itself, taking an atom to be all the points that lie nearest to it. With touching spheres as the atoms, it would be +0.006 meV per magnetic atom, in place of +0.011.", "In its projected form, r²SCAN sees the spin density only along the direction that is being tested, so a tilt of the spins away from that direction has no exchange field.", "The finest k-mesh has 1,944 points. The directions' energies are summed on it by tetrahedra, which have no smearing but converge more slowly with the k-mesh. The density, the spin and orbital moments and the elements' shares have a Gaussian smearing of 0.1 eV. The PAW data and the cutoff, of 528 eV, are the defaults of the DFT code."]}, "run_times": {"this_property": ["r²SCAN single point (9 atoms, 243 k-points, spin-polarised): 21 s on 4 vCPUs (Intel Xeon).", "NumPy and SciPy, dipolar sum over the spin density: 5 s on 4 vCPUs (Intel Xeon).", "r²SCAN single point with force-theorem magnetic anisotropy, continued from the converged state (9 atoms, 243 k-points, 1,944-point k-mesh for the non-self-consistent bands, spin-polarised): 2.1 min on 4 vCPUs (Intel Xeon).", "Together these used 10 vCPU-minutes."]}}